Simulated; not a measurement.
{"formula": "La3Pd7Cu2", "space_group": "R-3m", "property": "plasma frequency and Fermi velocity", "method": {"name": "r²SCAN", "program": "The DFT code and BoltzTraP2 26.3.1", "known_error": "In our tests on 28 metals, its plasma frequencies missed the measured ones by 13% in the median and were mostly too high, most of all in the magnets Fe and FeSn, at 1.7 and 2.6 times the measured."}, "notes": ["BoltzTraP2 interpolated the bands from 663 irreducible k-points. The sums over the Fermi surface are at 300 K, without spin–orbit coupling. The plasma frequency is Drude's, unscreened. All electrons are taken to have one mean free path λ, which isn't calculated. Correlations that make electrons heavier are left out."], "values": {"plasma_frequency_eV": 2.88, "rms_fermi_velocity_1e5_m_per_s": 3.4, "resistivity_times_mean_free_path_1e-16_ohm_m2": 21.5, "lowest_plasma_frequency_eV": 2.46, "highest_plasma_frequency_eV": 3.58, "resistivity_times_mean_free_path_along_best_axis_1e-16_ohm_m2": 14.4, "resistivity_times_mean_free_path_along_worst_axis_1e-16_ohm_m2": 28.5}, "structure": {"cell": {"a": 5.46, "c": 25.967}, "sites": [["La", "3a", 0, 0, 0], ["La", "6c", 0, 0, 0.1384], ["Pd", "3b", 0, 0, 0.5], ["Pd", "18h", 0.1658, 0.8342, 0.2539], ["Cu", "6c", 0, 0, 0.3334]], "relaxed_in": "r²SCAN", "starting_structure": "a calculated one from the Alexandria database"}, "ground_state": {"method": "r²SCAN", "program": "dft", "energy_above_hull_meV_per_atom": 37, "magnetic_order": "none"}, "notes_on_the_results": {"notes": ["The plasma frequency is 2.46 eV in the ab plane and 3.58 along c, with a root mean square of 2.88. On their own k-mesh, these sums have 0.51 states per eV and atom at the Fermi level.", "The resistivity times λ is 28.5 × 10⁻¹⁶ Ω m² in the ab plane and 14.4 along c, with a harmonic mean of 21.5."]}, "run_times": {"this_property": ["r²SCAN single point with band energies (12 atoms, 196 k-points, bands at 48 k-points): 36 s on 4 vCPUs (AMD EPYC).", "r²SCAN single point with band energies, 6 runs (12 atoms, 196 k-points): from 12 s (bands at 98 k-points) to 40 s (bands at 663 k-points) on 16 vCPUs (AMD EPYC), summing to 2.7 min.", "BoltzTraP2, band interpolation and Boltzmann transport, 4 runs (12 atoms, 8 bands): from 2 s (48 irreducible k-points) to 5 s (663 irreducible k-points) on 4 vCPUs (AMD EPYC), summing to 11 s.", "Together these used 47 vCPU-minutes."]}}